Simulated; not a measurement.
{"formula": "FeNiB", "space_group": "Pnma", "property": "orbital make-up of the electronic states", "method": {"name": "r²SCAN, with Löwdin's projections of the states", "program": "our DFT code", "known_error": "In our tests on 61 crystals, our DFT code and VASP agreed within 0.05 eV on a centre and 1 point on a share nine times in ten, but another choice of orbitals often changes a share by 10 to 60% of itself, and typically moves a centre by 0.1 eV, or by 0.3 for an early metal's d and 0.7 for a metal's p."}, "notes": ["Our DFT code projects the states on free atoms' orbitals, made orthogonal by Löwdin's method, and our own script averages over energy, so counts and shares are approximate.", "A shell's centre is the mean energy of the middle 80% of its filled states, over all its element's atoms, and its marks are the means around their 10% and 90% points. Its count includes its share of the bonds, so a formally empty shell has one too.", "Energies are from the Fermi level, and states are counted down to −12 eV, or −17 for B 2p. A shell may have gaps between its marks, so its centre is a mean and needn't be a level. Weight in a distant band can pull a mark far out, and the centre too.", "Densities of states are of both spins, and are converged to about 5%, except beside narrow peaks and in dips. Those at the Fermi level are averaged over about 0.1 eV, so beside a steep edge they take in its tail.", "The rest of the states lies in shells that aren't named, such as most elements' outer s, or in no orbital, as between the atoms. Most metals' empty p shells aren't projected on, so their neighbours' counts and shares take in part of that weight.", "The remaining notes are on the crystal's structure and ground state.", "r²SCAN puts the magnetic metals Cr, Fe and Co too low in energy beside many of their compounds, so one that has been made can seem unstable, most of all where that element is among its competing phases.", "r²SCAN can give a metal moments that are too large, or that the real one lacks, and can choose the wrong order."], "structure": {"cell": {"a": 5.522, "b": 3.096, "c": 6.334}, "sites": [["Fe", "4c", 0.0255, 0.25, 0.1646], ["Ni", "4c", 0.146, 0.25, 0.5633], ["B", "4c", 0.2667, 0.25, 0.8687]], "relaxed_in": "r²SCAN", "starting_structure": "a calculated one from the Open Quantum Materials Database"}, "values": {"filled_shells": {"Fe 3d": {"electrons_per_atom": 6.6, "centre_eV": -3.27, "lower_mark_eV": -5.7, "upper_mark_eV": -1.0}, "Ni 3d": {"electrons_per_atom": 8.7, "centre_eV": -3.01, "lower_mark_eV": -5.4, "upper_mark_eV": -1.3}, "B 2p": {"electrons_per_atom": 2.9, "centre_eV": -4.7, "lower_mark_eV": -7.4, "upper_mark_eV": -1.4}}, "states_at_the_fermi_level_per_eV_per_atom": 0.38, "mean_states_per_eV_per_atom_in_ranges_from_the_fermi_level": {"−1.5 to 0 eV": 0.6, "−0.3 to 0 eV": 0.25, "0 to 0.3 eV": 0.44, "0 to 1.5 eV": 0.61}, "shares_at_the_fermi_level_percent": {"Fe 3d": 51, "Ni 3d": 29, "B 2p": 13, "the rest": 7}, "states_at_the_fermi_level_per_eV_per_atom_of_its_element": {"Fe 3d": 0.58, "Ni 3d": 0.33, "B 2p": 0.15}}, "ground_state": {"method": "r²SCAN", "program": "our DFT code", "energy_above_hull_meV_per_atom": 7, "magnetic_order": "ferromagnetic"}, "notes_on_the_results": {"notes": ["Within 1.5 eV of the Fermi level the density of states, per eV and atom and averaged over about 0.1 eV, is highest (0.95) at the lower end of that range. Within 1.5 eV of the Fermi level it is lowest (0.22) at −0.20 eV."]}, "run_times": {"this_property": ["Our DFT code, r²SCAN single point with density of states (12 atoms, 462 k-points, 2,772-point k-mesh for the density of states, spin-polarised): 53 s on 16 vCPUs (AMD EPYC)."]}}